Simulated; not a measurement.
{"formula": "Cu3AsSe2S2", "space_group": "Fmm2", "property": "Seebeck coefficient against doping and temperature", "of": {"carriers": "holes"}, "method": {"name": "Boltzmann equation at a constant relaxation time, on r²SCAN's bands with spin–orbit coupling", "program": "The DFT code and BoltzTraP2 26.3.1", "known_error": "In our tests on six undoped semimetals at 300 K, it had the wrong sign in four, and missed the measured coefficients by 9 to 177 μV/K. In later tests with the DFT code on ScAs and WSi₂, whose bands overlap by over 1 eV, it had the right signs, and missed their small coefficients by up to 7 μV/K. Our only test on a doped crystal whose bands overlap by over 0.1 eV in r²SCAN was Cu₃SbSe₄, which is really a semiconductor, and there it missed measured coefficients by up to 340 μV/K."}, "notes": ["BoltzTraP2 interpolated the bands from 829 k-points that symmetry leaves distinct, and misses further points near the edges by about 3 meV.", "Each mass is that of one parabolic band with as many holes and the same conductivity or Seebeck coefficient. Those are of the holes alone, and count the undoped crystal's own among them.", "The values without an axis are for grains of all orientations side by side.", "While one sign of carrier conducts, the coefficient depends on how the relaxation time changes with energy, and not on its length. The second set of values has scattering in proportion to the density of states, which in doped crystals missed measurements by more, nearly always falling short, and sometimes had the wrong sign. Among undoped semimetals it had the measured sign in CoSi, NbP, NbAs, TaAs and ScAs, but on r²SCAN's bands not in Fe₂VAl.", "Doping only moves the Fermi level in the static crystal's bands, which is crude at 10²¹ per cm³. Phonon drag and polarons are left out, and whether the crystal can be so doped or so heated isn't calculated.", "The remaining notes are on the crystal's structure and ground state.", "r²SCAN puts Cu's and Ag's filled d levels too high, so such a compound's gap is typically 0.6 to 1.1 eV too narrow, and can close."], "caution": "Some of these results are doubtful; see the notes after them.", "structure": {"cell": {"a": 7.592, "b": 7.703, "c": 10.787}, "sites": [["Cu", "4a", 0, 0, 0], ["Cu", "8b", 0.25, 0.25, 0.2241], ["As", "4a", 0, 0, 0.4894], ["Se", "8c", 0, 0.245, 0.8598], ["S", "8d", 0.2529, 0, 0.1151]], "relaxed_in": "r²SCAN", "starting_structure": "a calculated one from the Open Quantum Materials Database"}, "values": {"net_doping_per_cm3": [1e+18, 1e+19, 1e+20, 1e+21], "seebeck_coefficient_microvolt_per_K": {"300 K": [29, 30, 32, 36], "600 K": [44, 45, 49, 65], "900 K": [50, 51, 55, 79]}, "seebeck_coefficient_with_scattering_by_density_of_states_microvolt_per_K": {"300 K": [7, 7, 9, 14], "600 K": [10, 10, 11, 16], "900 K": [11, 11, 12, 15]}, "seebeck_coefficient_by_axis_microvolt_per_K": {"a": {"300 K": [32, 32, 34, 38], "600 K": [46, 46, 51, 69], "900 K": [49, 50, 55, 81]}, "b": {"300 K": [9, 10, 14, 33], "600 K": [10, 11, 17, 56], "900 K": [11, 12, 18, 63]}, "c": {"300 K": [48, 47, 47, 37], "600 K": [82, 82, 81, 70], "900 K": [102, 102, 102, 93]}}, "conductivity_over_relaxation_time_1e18_per_ohm_m_s": {"300 K": [33, 33, 35, 56], "600 K": [37, 37, 38, 57], "900 K": [43, 43, 44, 59]}, "conductivity_over_relaxation_time_by_axis_1e18_per_ohm_m_s": {"a": {"300 K": [38, 38, 40, 67], "600 K": [43, 43, 45, 68], "900 K": [51, 51, 53, 71]}, "b": {"300 K": [31, 31, 32, 46], "600 K": [36, 36, 37, 48], "900 K": [44, 44, 44, 52]}, "c": {"300 K": [29, 29, 32, 56], "600 K": [31, 31, 33, 55], "900 K": [34, 34, 36, 54]}}, "undoped_seebeck_coefficient_microvolt_per_K": {"300 K": 29, "600 K": 44, "900 K": 50}, "undoped_seebeck_coefficient_with_scattering_by_density_of_states_microvolt_per_K": {"300 K": 7, "600 K": 10, "900 K": 11}, "undoped_seebeck_coefficient_by_axis_microvolt_per_K": {"a": {"300 K": 32, "600 K": 46, "900 K": 49}, "b": {"300 K": 9, "600 K": 10, "900 K": 11}, "c": {"300 K": 48, "600 K": 82, "900 K": 102}}, "undoped_conductivity_over_relaxation_time_1e18_per_ohm_m_s": {"300 K": 33, "600 K": 37, "900 K": 43}, "undoped_conductivity_over_relaxation_time_by_axis_1e18_per_ohm_m_s": {"a": {"300 K": 38, "600 K": 43, "900 K": 51}, "b": {"300 K": 31, "600 K": 36, "900 K": 44}, "c": {"300 K": 29, "600 K": 31, "900 K": 34}}, "undoped_carriers_of_each_sign_per_cm3": {"300 K": 3.4e+20, "600 K": 4.3e+20, "900 K": 5.8e+20}, "fermi_level_below_the_valence_band_top_eV": {"300 K": [0.15, 0.15, 0.16, 0.26], "600 K": [0.14, 0.14, 0.15, 0.25], "900 K": [0.13, 0.13, 0.14, 0.23]}, "conductivity_mass_in_electron_masses": {"300 K": [0.6, 0.6, 0.6, 0.65], "600 K": [0.64, 0.64, 0.64, 0.69], "900 K": [0.71, 0.71, 0.71, 0.77]}, "seebeck_mass_in_electron_masses": {"300 K": [1.7, 1.8, 1.8, 1.9], "600 K": [1.8, 1.8, 1.9, 2.0], "900 K": [1.9, 1.9, 1.9, 2.0]}, "highest_power_factor_over_relaxation_time_1e10_W_per_m_K2_s": {"300 K": 7.4, "600 K": 24, "900 K": 37}, "doping_at_that_power_factor_per_cm3": {"300 K": 1e+21, "600 K": 1e+21, "900 K": 1e+21}, "seebeck_coefficient_at_that_power_factor_microvolt_per_K": {"300 K": 36, "600 K": 65, "900 K": 79}, "overlap_of_these_bands_eV": 0.42}, "ground_state": {"method": "r²SCAN", "program": "dft", "energy_above_hull_meV_per_atom": 28, "magnetic_order": "none"}, "notes_on_the_results": {"notes": ["The undoped crystal's own electrons and holes change the coefficient by 10 μV/K or more up to 10²¹ per cm³ at 300 K, up to 10²¹ at 600 K and up to 10²¹ at 900 K, and the second set's often at heavier doping and lower temperature too. Those values hang on the overlap, and on giving electrons and holes the same relaxation time. r²SCAN can close a real gap.", "The bands have an overlap of 0.42 eV, against an overlap of 0.43 eV without spin–orbit coupling. A narrow gap or an overlap can change much with the method, and these results with it.", "Within 0.3 eV of their top, the valence bands have maxima at a point near k = (0, 0.1, 0) (2 valleys, with one spin). Here k is in the reciprocal axes of the conventional cell. Valleys with a barrier of under 15 meV between them count as one. Where the coupling parts the spins, a valley that is named for a point may lie beside it.", "If the real crystal has a gap, even HSE06 may leave it too narrow or closed, since the structure was relaxed without one, which can move the bonds that set it.", "The undoped values hang on the overlap, and the coefficient above all on the assumption that electrons and holes have the same relaxation time.", "The highest power factor is sought among the dopings of 10¹⁷ to 10²¹ per cm³ that give the coefficient the carriers' own sign, and leave the Fermi level within 0.5 eV of the overlap. At 300, 600 and 900 K it is still rising at one of those limits. At 300, 600 and 900 K its coefficient is under 100 μV/K in size, so the carriers' own conduction of heat would leave a poor thermoelectric."]}, "run_times": {"this_property": ["r²SCAN+SOC single point with band energies, 4 runs (8 atoms, 400 k-points): from 33 s (bands at 48 k-points) to 1.9 min (bands at 271 k-points) on 16 vCPUs (AMD EPYC), summing to 5.5 min.", "BoltzTraP2, band interpolation and Boltzmann transport (8 atoms, 12 bands, 829 irreducible k-points): 24 s on 4 vCPUs (AMD EPYC).", "BoltzTraP2, band interpolation and search for valleys (8 atoms, 12 bands, 829 irreducible k-points): 25 s on 4 vCPUs (AMD EPYC).", "Together these used 91 vCPU-minutes."]}}